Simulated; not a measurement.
{"step": "Ge• + HF → Ge–F + H", "site": "a dangling bond on Ge, backed by two Si and one Ge", "place": "1.4 Å into the Si₀.₇₅Ge₀.₂₅ from interface 1, relaxed Si₀.₇₅Ge₀.₂₅(001) under SiO₂", "stack": "SiO₂ on relaxed Si₀.₇₅Ge₀.₂₅(001)", "series": ["a molecule that passivates one dangling bond and frees an H atom (at H107, a dangling bond on Ge, backed by two Si and one Ge) in a stack of SiO₂ on relaxed Si₀.₇₅Ge₀.₂₅(001), by the molecule", "the step X• + HF → X–F + H (X is the site's own atom), at the dangling bonds in a stack of SiO₂ on relaxed Si₀.₇₅Ge₀.₂₅(001)", "X• + HF → X–F + H (X is the site's own atom), at the dangling bond that H107 leaves in a stack of SiO₂ on relaxed Si₀.₇₅Ge₀.₂₅(001), and in stacks of the same bonding, by the channel's share of Ge"], "model": "The clean cell has 212 atoms and is 11.0 × 11.0 Å in the plane. It repeats 18 Å of Si₀.₇₅Ge₀.₂₅ and 12 Å of amorphous SiO₂, with no vacuum. In the plane the Si₀.₇₅Ge₀.₂₅ has r²SCAN's lattice constant (a = 5.495 Å). The alloy is ordered, but its atoms that bond to the film's anions are all Si, and those that bear H are Ge. Its band edges are those of a 16-atom cell of another order, which in r²SCAN lay within 0.06 eV (about 10% of the gap) of the mean of six random 64-atom ones. The film is one small, fully bonded network of about 2.3 g/cm³, which stands in for the glass. The channel's atoms with one, two and three bonds to O number 5, 2 and 1 at interface 1, and 4, 3 and 2 at interface 2. The cell has the bonds of a model of SiO₂ on relaxed Si₀.₅Ge₀.₅(001). That is one of 48 networks that were annealed by switching bonds under a model of springs, with four H atoms on chosen sorts of site. The learned potential PET-MAD relaxed the lowest, and r²SCAN chose among eight for a low energy, a clean gap, a small field in the channel and a usual density. The cell was aged until 47 anneals and pushes with PET-MAD proposed nothing that r²SCAN put 0.01 eV lower. r²SCAN then relaxed its atoms and its period. A real interface has many local structures, and this is only one. The alloy's order has two planes of pure Si and two of half Ge in turn, which a trend with depth will follow.", "method": "Plane-wave PAW DFT in our DFT code, with waves that fade out about a cutoff of 510 eV and end at 561, the one k-point (¼, ¼, ¼) and 0.01 eV of Gaussian smearing. A model of springs sketched routes for this step, with its possible partners and the sides from which they meet. A learned potential followed those, and proposed 4 routes. The meta-GGA r²SCAN took a single point at each one's top, and relaxed the ends of the lowest 3, with all atoms free in a fixed lattice. It ran a climbing-image nudged elastic band of five inner images on 3 of them, and the one with about the lowest top is given, with a preference for the named bonds and for low ends. The screened hybrid HSE06 then relaxed that route's ends and band again. The values in the double range-separated hybrid HISS and the long-range corrected hybrid LC-ωPBE are single points on HSE06's structures. The values in r²SCAN+rVV10 and the GGA RPBE are single points on r²SCAN's structures. The periodic images of each stage's fitted dipole are removed by this study's own model of layered dielectrics. Every functional's start, top and end were solved with a search for lower electronic states. This is one step at one site of one model, and another mechanism can be lower. The energies have no vibrations, tunnelling or temperature.", "known_errors": "Against 10 measured activation energies of H₂'s reaction with dangling bonds and of the H's loss, with zero-point terms, HSE06 was 0.35 eV off on average (16% of their size). That missed our marks, but beat predicting no change between like cases. The others' mean misses were: HISS 0.36 eV (17%), r²SCAN 0.39 eV (18%). At the Si and Ge of a channel, its barriers counted from H₂ in the gas were on average 0.33 eV too low (21%), and its energies to free an H atom 0.48 eV too high (18%). Some of the measured barriers count from H₂ dissolved in the oxide, which could move that first error by 0.1 eV (6%) either way. Those are all in Si, SiGe, SiC or SiO₂, and no other material's, passivant's or step's energy was checked. In 162 cases drawn at random, a wider search from another seed found a top over 0.1 eV lower in r²SCAN for 11, by up to 1.05 eV (65% of its barrier). In 124 cases, VASP's r²SCAN barrier on the same structures differed by 0.01 eV on average (0.9%). A site alone was relaxed once from the clean stack's structure, with no search for lower forms. ", "notes": ["In HSE06 and r²SCAN the H that is given off ends bonded to Si92, and not as a free atom."], "conventions": "The reaction energy is the end's less the start's. Each is this route's own local minimum, with the reactants or the products side by side, and their lowest form can lie well under it. Atoms keep their numbers in the clean stack, but for added ones and the site's own H, which follow those, and z runs across the layers. Each near atom is given in one periodic image, so a bond may cross the cell's edge. An IAO charge is an atom's charge in our DFT code's intrinsic atomic orbitals.", "bonds_in_HSE06": {"broken": ["Si83–Si92", "F213–H214"], "formed": ["Si92–H214", "Ge100–F213"]}, "barrier_eV": {"HSE06": 1.76, "HISS": 1.98, "LC-ωPBE": 1.95, "r²SCAN": 1.66, "r²SCAN+rVV10": 1.66, "RPBE": 1.42}, "reverse_barrier_eV": {"HSE06": 1.08, "HISS": 1.3, "LC-ωPBE": 1.36, "r²SCAN": 1.12, "r²SCAN+rVV10": 1.11, "RPBE": 0.83}, "reaction_energy_eV": {"HSE06": 0.68, "HISS": 0.68, "LC-ωPBE": 0.59, "r²SCAN": 0.54, "r²SCAN+rVV10": 0.55, "RPBE": 0.6}, "eV over the neutral dangling bond alone and HF in the gas": {"start": {"HSE06": 0.02, "HISS": -0.05, "LC-ωPBE": 0.02, "r²SCAN": -0.16, "r²SCAN+rVV10": -0.32, "RPBE": 0.47}, "top": {"HSE06": 1.78, "HISS": 1.93, "LC-ωPBE": 1.97, "r²SCAN": 1.49, "r²SCAN+rVV10": 1.34, "RPBE": 1.89}, "end": {"HSE06": 0.7, "HISS": 0.63, "LC-ωPBE": 0.61, "r²SCAN": 0.38, "r²SCAN+rVV10": 0.23, "RPBE": 1.07}}, "eV over the neutral passivated site alone and a free H atom": {"start": {"HSE06": -1.46, "HISS": -1.44, "LC-ωPBE": -1.27, "r²SCAN": -1.51, "r²SCAN+rVV10": -1.57, "RPBE": -1.32}, "top": {"HSE06": 0.3, "HISS": 0.54, "LC-ωPBE": 0.68, "r²SCAN": 0.15, "r²SCAN+rVV10": 0.09, "RPBE": 0.11}, "end": {"HSE06": -0.78, "HISS": -0.76, "LC-ωPBE": -0.67, "r²SCAN": -0.97, "r²SCAN+rVV10": -1.03, "RPBE": -0.72}}, "reaction_energy_between_the_separated_parts_eV": {"HSE06": 1.48, "HISS": 1.39, "LC-ωPBE": 1.29, "r²SCAN": 1.35, "r²SCAN+rVV10": 1.25, "RPBE": 1.79}, "agreement_of_the_functionals": {"spread_of_the_barrier": "0.56 eV, or 32% of HSE06's barrier", "all_give_the_reaction_energy_one_sign": true}, "paths": {"HSE06": {"distance_along_it_angstrom": [0.0, 0.99, 1.68, 2.41, 3.52, 4.41, 5.19], "uncorrected_energy_eV": [0.0, 0.11, 0.36, 0.69, 1.76, 0.81, 0.69], "lengths_angstrom": {"Si83–Si92": [2.35, 2.34, 2.34, 2.34, 2.38, 2.5, 2.93], "Si92–H214": [3.63, 3.37, 2.99, 2.48, 1.8, 1.54, 1.52], "Ge100–F213": [3.07, 2.74, 2.66, 2.69, 1.96, 1.76, 1.77], "F213–H214": [0.95, 0.95, 0.93, 0.93, 1.25, 2.29, 2.72]}}, "r²SCAN": {"distance_along_it_angstrom": [0.0, 0.77, 1.65, 2.42, 3.47, 4.22, 5.1], "uncorrected_energy_eV": [0.0, 0.07, 0.36, 0.71, 1.65, 0.75, 0.54], "lengths_angstrom": {"Si83–Si92": [2.35, 2.35, 2.34, 2.35, 2.39, 2.47, 2.92], "Si92–H214": [3.65, 3.44, 3.04, 2.5, 1.82, 1.55, 1.52], "Ge100–F213": [3.08, 2.79, 2.64, 2.69, 1.98, 1.77, 1.77], "F213–H214": [0.96, 0.96, 0.94, 0.93, 1.24, 2.16, 2.72]}}}, "hydrogen's_vibrations_in_r²SCAN": {"moving_atoms_with_all_others_held": ["H214"], "harmonic_modes_per_cm": {"start": [690, 873, 3187], "top": ["1192i", 612, 930], "end": [581, 709, 1957]}, "zero_point_energy_to_add_eV": {"barrier": {"H": -0.199, "D": -0.141}, "reverse_barrier": {"H": -0.106, "D": -0.075}, "reaction_energy": {"H": -0.093, "D": -0.066}}}, "rates": {"about": "Estimates as (kT/h) exp(−barrier/kT), with any zero-point term above, and with no entropy or tunnelling. They are for atoms that already lie as at that end, so the supply of a reactant isn't in them. A barrier under 0.15 eV has none, nor has a path with no top between its ends, or an end that is held or that lies over a dip. The isotope ratio is from the harmonic partition functions of the modes above. An error of 0.1 eV is a factor of 18 at 125 °C, and of 6 at 400 °C.", "forward at 125 °C": {"log10_per_second": {"HSE06": -6.8, "HISS": -9.6, "LC-ωPBE": -9.2, "r²SCAN": -5.6, "r²SCAN+rVV10": -5.6, "RPBE": -2.5}, "spread_in_decades": 7.1, "rate_over_that_with_D_for_every_moving_H": 5.4}, "forward at 400 °C": {"log10_per_second": {"HSE06": 1.5, "HISS": -0.2, "LC-ωPBE": 0.0, "r²SCAN": 2.2, "r²SCAN+rVV10": 2.2, "RPBE": 4.0}, "spread_in_decades": 4.2, "rate_over_that_with_D_for_every_moving_H": 2.7}, "reverse at 125 °C": {"log10_per_second": {"HSE06": 0.6, "HISS": -2.2, "LC-ωPBE": -3.0, "r²SCAN": 0.1, "r²SCAN+rVV10": 0.2, "RPBE": 3.8}, "spread_in_decades": 6.8, "rate_over_that_with_D_for_every_moving_H": 2.6}, "reverse at 400 °C": {"log10_per_second": {"HSE06": 5.9, "HISS": 4.2, "LC-ωPBE": 3.8, "r²SCAN": 5.6, "r²SCAN+rVV10": 5.6, "RPBE": 7.7}, "spread_in_decades": 3.9, "rate_over_that_with_D_for_every_moving_H": 1.8}}, "electrons_in_HSE06": {"gap of Si₀.₇₅Ge₀.₂₅, eV": 1.01, "start": {"iao_charges": {"F213": -0.51, "H214": 0.45, "Ge100": -0.02}, "hirshfeld_spins": {"Ge100": 0.51}, "localised orbitals over the valence edge of Si₀.₇₅Ge₀.₂₅": [{"eV": -0.07, "spin": "up", "filling": 1.0, "largest_shares": {"Ge100": 0.39, "Ge93": 0.07, "Si92": 0.06}}, {"eV": 1.23, "spin": "down", "filling": 0.0, "largest_shares": {"Ge100": 0.25, "Si92": 0.05, "Ge93": 0.04}}]}, "top": {"iao_charges": {"F213": -0.47, "H214": 0.23, "Ge100": 0.29}, "hirshfeld_spins": {"Ge100": 0.15, "Si99": 0.09, "H214": 0.09, "Si92": 0.08}, "localised orbitals over the valence edge of Si₀.₇₅Ge₀.₂₅": [{"eV": 0.83, "spin": "up", "filling": 1.0, "largest_shares": {"Ge100": 0.13, "H214": 0.11, "Si99": 0.09, "Si83": 0.07}}]}, "end": {"iao_charges": {"F213": -0.53, "H214": -0.08, "Ge100": 0.46}, "hirshfeld_spins": {"Si83": 0.38, "Si92": 0.08, "H214": 0.06}}}, "ends_in_HSE06": {"start": [{"atom": "F213", "bonds_angstrom": {"H214": 0.95}}, {"atom": "H214", "bonds_angstrom": {"F213": 0.95}}, {"atom": "Ge100", "bonds_angstrom": {"Si92": 2.359, "Si97": 2.418, "Ge93": 2.43}, "bond_angles_degrees": [101.6, 108.4, 119.1]}], "end": [{"atom": "F213", "bonds_angstrom": {"Ge100": 1.767}}, {"atom": "H214", "bonds_angstrom": {"Si92": 1.518}}, {"atom": "Ge100", "bonds_angstrom": {"F213": 1.767, "Si92": 2.351, "Si97": 2.41, "Ge93": 2.441}, "bond_angles_degrees": [93.1, 95.8, 110.6, 115.0, 116.9, 121.5]}]}, "near_atoms_in_HSE06_angstrom": {"start": {"H214": [-1.28, 0.11, 1.88], "F213": [-0.7, 0.83, 2.11], "Si92": [-0.58, -0.12, -1.68], "Ge100": [0.53, 1.65, -0.58], "Si99": [-2.39, -0.86, -0.34], "O182": [-2.18, -1.01, 1.34], "O201": [3.09, -0.14, 0.93], "Si84": [0.85, -1.48, -2.95], "O189": [0.06, -3.47, 0.94], "O195": [-1.45, 3.26, 1.19], "Si97": [-1.22, 3.32, -0.46], "O156": [1.83, 1.09, 2.94], "Ge95": [2.24, -2.72, -1.47], "Si83": [-1.83, 1.25, -3.11], "O185": [0.62, -1.13, 3.65], "Si103": [3.65, -1.27, -0.12], "Ge93": [2.48, 2.66, -1.63], "Si123": [3.25, 0.53, 2.4], "Si113": [-2.9, -2.02, 2.41], "O183": [1.1, 3.89, 1.36], "Si124": [1.0, 0.36, 4.14], "Si98": [0.97, -4.31, -0.19], "Si117": [-0.32, 3.93, 2.14], "O203": [-0.28, 1.12, 4.74], "O154": [-4.46, 1.25, 1.11], "O190": [-2.49, -1.65, 3.92], "O165": [-0.06, 3.43, 3.64], "Si82": [1.03, 4.06, -2.97], "Si132": [-0.76, 2.67, 4.87]}, "top, those over 0.1 Å from the start": {"H214": [0.0, 0.0, 0.0], "F213": [0.44, 0.87, 0.78], "Ge100": [0.48, 1.81, -0.94], "O195": [-1.37, 3.15, 1.17], "Ge93": [2.57, 2.73, -1.63], "O203": [-0.32, 1.12, 4.62]}, "end, those over 0.1 Å from the start": {"H214": [0.41, -1.1, -0.18], "F213": [0.43, 1.32, 1.05], "Si92": [-0.34, -0.4, -1.3], "Ge100": [0.42, 1.73, -0.67], "Si97": [-1.3, 3.41, -0.51], "O156": [1.89, 1.1, 3.05], "O183": [1.04, 3.97, 1.29]}}, "other_routes_in_r²SCAN": ["Its top lies 0.33 eV under the given one's, and in it Si83–Si92 also breaks, Si92–F213 also forms and Ge100–F213 doesn't change as named.", "Its top lies 0.07 eV over the given one's."], "run_times": ["r²SCAN relaxation in our DFT code (212 atoms): 55 s on 16 vCPUs (AMD EPYC).", "r²SCAN single point with a search for lower states in our DFT code, 3 runs (211 to 212 atoms): 92 to 181 s each on 16 vCPUs (AMD EPYC, Intel Xeon).", "sketches of the reaction's routes from a model of springs: 4 s on 2 vCPUs (AMD EPYC).", "searches for saddles and their ends with a learned potential, and not DFT (213 atoms): 65 s on one shared H100.", "r²SCAN single point in our DFT code, 4 runs (213 atoms): 85 to 243 s each on 16 vCPUs (AMD EPYC, Intel Xeon).", "r²SCAN relaxation of a reaction's end in our DFT code, 7 runs (211 to 213 atoms): 171 to 391 s each on 16 vCPUs (AMD EPYC, AMD EPYC 9755, Intel Xeon).", "r²SCAN elastic band in our DFT code, 3 runs (213 atoms): 2,700 to 6,474 s each on 16 vCPUs (AMD EPYC 9755, Intel Xeon).", "r²SCAN single point with a search for lower states in our DFT code, 3 runs (213 atoms): 12 to 14 s each on one H100.", "r²SCAN relaxation of a reaction's end in our DFT code (212 atoms): 10 s on one H100.", "HSE06 relaxation in our DFT code (212 atoms): 258 s on 16 vCPUs (AMD EPYC).", "HSE06 single point with a search for lower states in our DFT code (212 atoms): 30 s on one H200.", "HSE06 relaxation of a reaction's end in our DFT code, 3 runs (211 to 213 atoms): 485 to 1,102 s each on 16 vCPUs (AMD EPYC, Intel Xeon).", "HSE06 elastic band in our DFT code (213 atoms): 8,429 s on 32 vCPUs (Intel Xeon).", "HSE06 single point with a search for lower states in our DFT code, 5 runs (211 to 213 atoms): 30 to 47 s each on one H100.", "HSE06 relaxation of a reaction's end in our DFT code (212 atoms): 19 s on one H100.", "HISS single point with a search for lower states in our DFT code, 4 runs (212 to 213 atoms): 45 to 70 s each on one H100.", "HISS single point with a search for lower states in our DFT code (212 atoms): 56 s on one H200.", "HISS single point with a search for lower states in our DFT code (211 atoms): 1,071 s on 32 vCPUs (AMD EPYC 9755).", "RPBE single point with a search for lower states in our DFT code, 3 runs (213 atoms): 11 to 12 s each on one H100.", "RPBE single point with a search for lower states in our DFT code, 3 runs (211 to 212 atoms): 64 to 222 s each on 16 vCPUs (AMD EPYC, Intel Xeon).", "r²SCAN+rVV10 single point with a search for lower states in our DFT code, 3 runs (213 atoms): 13 to 14 s each on one H100.", "r²SCAN+rVV10 single point with a search for lower states in our DFT code, 3 runs (211 to 212 atoms): 143 to 190 s each on 16 vCPUs (Intel Xeon).", "LC-ωPBE single point with a search for lower states in our DFT code, 5 runs (212 to 213 atoms): 63 to 112 s each on one H100.", "LC-ωPBE single point with a search for lower states in our DFT code (211 atoms): 2,394 s on 32 vCPUs (AMD EPYC 9755).", "r²SCAN displacements of hydrogen in our DFT code, 3 runs (213 atoms): 564 to 917 s each on 16 vCPUs (Intel Xeon)."]}